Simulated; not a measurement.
{"formula": "Cr2O3", "space_group": "R-3c", "property": "the electronic and static permittivities, Born charges and optical vibrations at Γ", "method": {"name": "the dielectric response, starting from the crystal as relaxed in PBE+U (U = 2.8 eV on Cr)", "program": "our DFT code", "run_in": "PBE+U", "as_run": ["Our DFT code calculated the response to a field and the vibrations at Γ by perturbation theory in PBE+U, for the relaxed crystal, in its magnetic order."], "by_quantity": ["birefringence: PBE+U, of the electrons alone, at long wavelengths; in size", "refractive index: PBE+U, of the electrons alone, at long wavelengths"], "in_general": "Perturbation theory gives the electronic permittivity and, except in most magnets, the Born charges. Where it can't take the ground state's functional, another stands in. Harmonic vibrations give the ions' part. Against measurements, r²SCAN's electronic permittivity was typically 5% off (HSE06's 2%), at worst 31% high or 66% low, and the top frequency 3%. Across 120 crystals, r²SCAN's static permittivity was typically 4% off below 20, and 21% above. Our DFT code gives the electrons' response and force constants. A repeat uses VASP. Our own scripts take slopes where runs give only forces or Berry phases, impose symmetry and sum rules, find the modes, and apply Gonze and Lee's formulas."}, "notes": ["Our DFT code calculated the response to a field and the vibrations at Γ by perturbation theory in PBE+U, for the relaxed crystal, in its magnetic order."], "structure": {"cell": {"a": 5.025, "c": 13.749}, "sites": [["Cr", "12c", 0, 0, 0.1522], ["O", "18e", 0.3042, 0, 0.25]], "relaxed_in": "PBE+U (U = 2.8 eV on Cr)", "starting_structure": "a measured one from the Crystallography Open Database"}, "values": {"electronic_permittivity": 6.46, "static_permittivity": 11.5, "refractive_index": 2.541, "birefringence": 0.066, "lowest_optical_vibration_at_Γ_in_cm⁻¹": 246, "highest_vibration_at_Γ_without_the_longitudinal_shift_in_cm⁻¹": 637, "highest_vibration_at_Γ_with_the_longitudinal_shift_in_cm⁻¹": 688}, "notes_on_the_results": {"notes": ["Electronic permittivity ε∞, with the ions held: 6.34 in the plane of a and b and 6.68 along c, with a mean of 6.46. Well below the gap and above the vibrations, the mean gives a refractive index of 2.541, and the birefringence is 0.066, with the higher index for a field along c.", "Born charges in e, as means over directions: Cr +3.11, O −2.07 (principal values −2.84, −2.37 and −1.00).", "Static permittivity, with the ions free and the cell held: 10.8 in the plane of a and b and 12.8 along c, with a mean of 11.5. Of the 5.02 that the ions add to the mean, 2.32 comes from the vibration at 508 cm⁻¹ (kinetic energy 79% O and 21% Cr), 1.67 from that at 497 cm⁻¹ (82% O and 18% Cr) and 0.59 from that at 579 cm⁻¹ (91% O). The lowest vibration that adds 0.1 or more is at 393 cm⁻¹ (86% O and 14% Cr), and adds 0.39. The polar vibrations' mean frequency, weighted by what each adds and taken over inverse squares, is 498 cm⁻¹.", "Optical vibrations at Γ, without the longitudinal shift, run from 246 to 637 cm⁻¹, and number 27. The lowest one's kinetic energy is 96% Cr, and the highest one's 100% O. With the field that a long polar wave brings, the highest frequency in any direction is 688 cm⁻¹, and that vibration's kinetic energy is 71% O and 29% Cr."]}, "run_times": {"this_calculation": ["Our DFT code, PBE+U DFPT Γ-point phonons, permittivity and Born charges with their ground state (10 atoms, 162 k-points, spin-polarised): 4.6 min on 16 vCPUs (Intel Xeon)."]}}